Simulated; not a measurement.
{"material": "amorphous Si₆₈Al₂₃Ca₉ oxide", "family": "silicate glasses and oxynitrides", "design": {"base": "Si", "second": "Al", "second_percent": 23, "third": "Ca", "third_percent": 9, "fourth": null, "fourth_percent": 0, "nitrogen": 0}, "nominal_atomic_percent": {"Al": 8.23, "Ca": 3.22, "O": 64.22, "Si": 24.33}, "method": "One cell of this glass, which learned potentials quenched from the melt and DFT then relaxed. One cell's values scatter about the glass's. Springs kept the hot anions from pairing. So fast a quench leaves more disorder than a real glass has, and the composition may really crystallise or unmix. VASP then calculated the cells in r²SCAN+rVV10 at one k-point, without spin. A cell counts as relaxed if no force is over 0.15 eV/Å. A learned potential proposes how the ions follow a strain or a field, and directions in which it slides are pinned. That can leave one cell's modulus a fifth too high. The moduli are Voigt's averages, an upper bound. Neighbours are counted within 1.32 times the cation's usual distance to its three nearest anions, and their means are over the cations. The mean bond length averages each kind of bond's median. The formation energy is from the elements' crystals and molecules, whose runs had their own cutoff and k-meshes, with no correction. The electrons' responses are plain r²SCAN's. The spectrum is of independent electrons on a finer mesh, with the empty bands raised by HSE06's shift. Tauc's line is fitted where α is 30,000 to 200,000 per cm, and no gap is given where it ends well below the cells' lowest transitions. The index is at 633 nm, from ε∞ in a finite field, with that spectrum's dispersion.", "check_against_measurements": {"summary": "Against measurements on dense films and bulk glasses of oxides and oxynitrides, this method's mean error, and its root-mean-square error in a change, were: density 1% low and 5% (45 cases); Young's modulus 18% low and 21% (29 cases); index 1% high and 3% (34 cases); dielectric constant κ 3% low and 37% (76 cases); Tauc gap 13% low and 23% (31 cases, and 1 with no value). Over amorphous materials of all sorts, they were 1% high and 2% for 50 bond lengths, and 1% high and 13% for 53 coordination numbers. No formation energy or thermal conductivity was compared.", "properties": {"density": {"bar": "met", "least_change_taken_as_resolved": "12%"}, "Young's modulus": {"bar": "missed, with an error in a change of 21% (23% among films), against a bar of 11% and 64% for predicting no change", "least_change_taken_as_resolved": "26%"}, "refractive index": {"bar": "missed, with an error in a change of 4.1% among films, against a bar of 3.5% and 19% for predicting no change", "least_change_taken_as_resolved": "7%"}, "dielectric constant κ": {"bar": "missed, with an error in a change of 37% (45% among films), against a bar of 15% and 90% for predicting no change", "least_change_taken_as_resolved": "45%"}, "Tauc gap": {"bar": "missed, with an error in a change of 23%, against a bar of 9% and 39% for predicting no change", "least_change_taken_as_resolved": "26%"}, "mean bond length": {"bar": "missed, with an error in a change of 2.7% among films, against a bar of 2% and 22% for predicting no change", "least_change_taken_as_resolved": "4%"}, "mean coordination number": {"bar": "missed, with an error in a change of 13% (15% among films), against a bar of 10% and 69% for predicting no change", "least_change_taken_as_resolved": "17%"}}}, "atoms_in_the_cell": {"Al": 8, "Ca": 3, "O": 63, "Si": 24}, "density_g_per_cm3": 2.69, "youngs_modulus_gpa": 99.413, "mean_coordination": 4.286, "mean_bond_length_angstrom": 1.762, "formation_energy_ev_per_atom": -3.045, "static_dielectric_constant": 6.131, "refractive_index": 1.573, "tauc_gap_ev": 6.881, "bulk_modulus_gpa": 76.781, "shear_modulus_gpa": 38.706, "electronic_dielectric_constant": 2.444, "hse06_gap_between_levels_at_gamma_ev": 6.424, "failures": [], "structure_from_the_learned_potential": {"cubic_cell_side_angstrom": 10.771, "positions_angstrom": {"Al": [[0.382, 7.945, 3.525], [7.545, 7.03, 6.94], [1.31, 1.49, 10.542], [4.419, 8.64, 9.913], [8.116, 5.323, 10.724], [0.84, 3.606, 2.555], [8.231, 10.443, 4.369], [8.168, 0.464, 1.031]], "Ca": [[9.599, 5.035, 5.765], [9.394, 1.737, 7.4], [5.216, 9.184, 6.242]], "O": [[1.301, 5.108, 5.562], [2.3, 4.378, 3.166], [1.398, 8.931, 2.489], [7.136, 8.633, 7.555], [9.245, 0.933, 5.081], [2.923, 1.34, 10.016], [1.025, 0.64, 5.588], [5.436, 4.573, 7.184], [5.009, 8.628, 0.773], [8.238, 8.732, 4.395], [8.807, 9.604, 0.959], [6.674, 4.99, 9.462], [10.678, 3.312, 6.675], [3.586, 9.141, 3.498], [2.549, 8.316, 9.506], [4.392, 6.997, 2.74], [3.186, 8.85, 6.819], [0.138, 8.075, 0.03], [6.954, 7.666, 2.363], [9.422, 4.243, 10.275], [0.826, 0.054, 0.625], [6.516, 10.697, 4.912], [2.56, 7.385, 1.102], [10.348, 4.809, 2.677], [7.587, 0.361, 8.152], [4.533, 10.106, 9.041], [2.295, 0.579, 2.69], [2.961, 0.811, 7.498], [9.273, 7.23, 6.558], [5.975, 6.929, 6.07], [7.852, 4.833, 1.613], [7.449, 3.155, 6.334], [7.94, 5.359, 7.374], [2.72, 6.444, 7.744], [6.138, 2.352, 4.017], [9.453, 9.812, 6.921], [7.588, 0.435, 2.771], [8.486, 7.025, 10.655], [1.975, 4.047, 8.097], [3.949, 4.962, 9.646], [0.702, 8.204, 7.667], [5.143, 7.253, 9.13], [10.671, 1.954, 9.525], [8.411, 6.098, 3.934], [8.437, 3.638, 4.001], [9.753, 7.672, 2.57], [9.084, 9.162, 9.306], [6.911, 0.857, 10.623], [0.763, 2.934, 0.856], [1.507, 5.932, 9.978], [5.651, 6.072, 0.658], [3.779, 5.593, 5.203], [4.909, 0.478, 2.725], [5.214, 1.706, 8.662], [2.482, 2.778, 5.882], [7.48, 2.813, 8.704], [1.96, 6.917, 3.699], [10.569, 10.754, 3.192], [0.238, 8.529, 5.108], [0.376, 2.461, 3.771], [9.123, 1.919, 0.934], [6.147, 4.761, 4.67], [3.622, 0.508, 4.996]], "Si": [[6.732, 1.413, 9.151], [10.721, 1.094, 4.415], [2.518, 1.161, 6.004], [6.207, 0.826, 3.587], [3.567, 10.745, 3.456], [2.311, 8.016, 7.789], [8.264, 9.651, 8.058], [8.293, 7.602, 3.26], [9.291, 8.414, 10.747], [1.423, 3.783, 6.59], [8.762, 4.82, 2.893], [6.938, 4.126, 7.784], [10.334, 8.452, 6.538], [1.02, 10.482, 2.142], [3.868, 0.793, 8.854], [2.975, 7.843, 2.643], [5.54, 7.363, 1.641], [2.559, 5.314, 8.891], [5.307, 5.832, 9.864], [10.017, 2.853, 10.763], [7.027, 3.429, 4.788], [2.415, 5.411, 4.365], [1.573, 7.431, 10.6], [5.268, 5.486, 5.807]]}}, "structure_relaxed_by_dft": {"cubic_cell_side_angstrom": 10.761, "positions_angstrom": {"Al": [[0.38, 7.923, 3.52], [7.539, 7.032, 6.929], [1.303, 1.487, 10.527], [4.415, 8.628, 9.903], [8.104, 5.32, 10.71], [0.853, 3.605, 2.547], [8.228, 10.434, 4.377], [8.168, 0.472, 1.042]], "Ca": [[9.584, 5.04, 5.772], [9.385, 1.734, 7.394], [5.212, 9.178, 6.235]], "O": [[1.295, 5.103, 5.552], [2.314, 4.368, 3.159], [1.396, 8.911, 2.484], [7.127, 8.627, 7.548], [9.231, 0.945, 5.077], [2.92, 1.343, 10.009], [1.023, 0.64, 5.581], [5.424, 4.574, 7.182], [4.996, 8.619, 0.78], [8.231, 8.724, 4.402], [8.809, 9.605, 0.958], [6.669, 4.978, 9.462], [10.661, 3.303, 6.655], [3.581, 9.126, 3.5], [2.55, 8.304, 9.496], [4.379, 6.98, 2.747], [3.187, 8.851, 6.809], [0.135, 8.062, 0.031], [6.938, 7.658, 2.377], [9.415, 4.249, 10.255], [0.825, 0.046, 0.614], [6.512, 10.684, 4.915], [2.557, 7.366, 1.098], [10.348, 4.807, 2.67], [7.582, 0.366, 8.15], [4.529, 10.094, 9.031], [2.295, 0.571, 2.676], [2.956, 0.812, 7.492], [9.267, 7.228, 6.552], [5.975, 6.929, 6.057], [7.845, 4.83, 1.61], [7.437, 3.159, 6.336], [7.926, 5.367, 7.376], [2.713, 6.439, 7.728], [6.128, 2.345, 4.016], [9.442, 9.814, 6.907], [7.592, 0.431, 2.776], [8.463, 7.024, 10.651], [1.968, 4.037, 8.081], [3.944, 4.949, 9.633], [0.701, 8.212, 7.663], [5.139, 7.24, 9.127], [10.65, 1.947, 9.514], [8.409, 6.088, 3.937], [8.432, 3.629, 3.997], [9.74, 7.661, 2.563], [9.08, 9.148, 9.291], [6.914, 0.859, 10.621], [0.767, 2.931, 0.848], [1.497, 5.92, 9.957], [5.639, 6.06, 0.669], [3.771, 5.595, 5.205], [4.912, 0.465, 2.718], [5.214, 1.707, 8.649], [2.485, 2.777, 5.863], [7.479, 2.814, 8.702], [1.949, 6.902, 3.693], [10.556, 10.739, 3.188], [0.243, 8.53, 5.096], [0.383, 2.46, 3.755], [9.117, 1.931, 0.946], [6.14, 4.758, 4.665], [3.623, 0.51, 4.988]], "Si": [[6.73, 1.415, 9.148], [10.708, 1.099, 4.407], [2.518, 1.157, 5.997], [6.205, 0.82, 3.583], [3.566, 10.732, 3.45], [2.31, 8.014, 7.779], [8.257, 9.645, 8.048], [8.282, 7.592, 3.265], [9.281, 8.408, 10.738], [1.418, 3.775, 6.574], [8.76, 4.811, 2.89], [6.93, 4.125, 7.785], [10.327, 8.453, 6.527], [1.015, 10.462, 2.134], [3.866, 0.795, 8.846], [2.964, 7.833, 2.641], [5.527, 7.352, 1.651], [2.556, 5.305, 8.874], [5.3, 5.818, 9.864], [10.007, 2.86, 10.751], [7.02, 3.424, 4.784], [2.416, 5.406, 4.358], [1.568, 7.417, 10.588], [5.262, 5.486, 5.802]]}}, "run_times": ["melt and quench on the learned potential PET-MAD-S 1.6 (with VASP's single points, to correct its pressure), 6 runs (98 to 100 atoms): 5,400 to 10,472 s each on 4 vCPUs (AMD EPYC, Intel Xeon).", "r²SCAN+rVV10 relaxation in VASP, 6 runs (98 to 100 atoms): 265 to 1,261 s each on 16 vCPUs (AMD EPYC).", "r²SCAN response to a field in VASP, 4 runs (98 to 100 atoms): 723 to 1,769 s each on 16 vCPUs (AMD EPYC, Intel Xeon).", "r²SCAN+rVV10 force constants in VASP, 4 runs (98 to 100 atoms): 626 to 726 s each on 16 vCPUs (AMD EPYC, Intel Xeon).", "r²SCAN+rVV10 elastic constants in VASP, 6 runs (98 to 100 atoms): 734 to 1,956 s each on 16 vCPUs (AMD EPYC, Intel Xeon).", "HSE06 levels in VASP, 4 runs (98 to 100 atoms): 108 to 182 s each on 16 vCPUs (AMD EPYC, Intel Xeon).", "r²SCAN optical spectrum in VASP, 4 runs (98 to 100 atoms): 353 to 543 s each on 16 vCPUs (AMD EPYC, Intel Xeon).", "r²SCAN response to a field in VASP (again, by damped steps, as the Born charges had missed their sum rule), 2 runs (98 atoms): 1,464 to 1,921 s each on 16 vCPUs (Intel Xeon)."]}